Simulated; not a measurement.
{"formula": "Nb2MoCr", "space_group": "P4/mmm", "property": "optical response and colour of a metal", "method": {"name": "r²SCAN", "program": "dft", "known_error": "In our tests on 21 metals, its reflectance near 633 nm missed the measured one by 4 percentage points in the median, but by 19 to 28 in copper, TiN and AuAl₂, and in an earlier test by 38 in VN."}, "notes": ["The spectrum is that of independent particles, without local fields or spin–orbit coupling. The free electrons' damping isn't calculated, but taken as 0.1 eV. The transitions between bands are smeared by 0.1 eV, and their lifetimes, which would smooth peaks and dips, are left out.", "A reflectance is a flat surface's at normal incidence, and the colour is that of its mirror reflection in daylight. They and ε are means over polarisations. The film is free-standing and has that mean ε, and the sunlight is AM1.5G. The sphere is far smaller than the wavelength, and a value for a range is a mean over photon energy.", "These are the figures of the magnetic order that is given, and can change much with that order. The plasma energy and colour can be far off if the moments are false.", "The lowest plasmon is taken as the first energy at which ε₁ rises through zero with an ε₂ under 2, or under 5 if that zero is sharp. The strongest peak of energy loss can lie far higher. Over 8 eV ε₁ often grazes zero, so the plasmon can be many eV wide, and another zero could have counted. Its energy hasn't been tested against measurement.", "The remaining notes are on the crystal's structure and ground state.", "r²SCAN puts the magnetic metals Cr, Fe and Co too low in energy beside many of their compounds, so one that has been made can seem unstable, most of all where that element is among its competing phases.", "r²SCAN can give a metal moments that are too large, or that the real one lacks, and can choose the wrong order."], "structure": {"cell": {"a": 3.164, "c": 6.355}, "sites": [["Nb", "2g", 0, 0, 0.2537], ["Mo", "1c", 0.5, 0.5, 0], ["Cr", "1d", 0.5, 0.5, 0.5]], "relaxed_in": "r²SCAN", "starting_structure": "a calculated one from the Alexandria database"}, "values": {"unscreened_plasma_energy_of_free_electrons_eV": 5.83, "least_unscreened_plasma_energy_over_polarisations_eV": 4.47, "polarisation_of_plasmon_and_onset": "across c", "lowest_plasmon_eV": 11.46, "interband_onset_eV": null, "reflectance_percent": {"450 nm": 58, "550 nm": 59, "633 nm": 58, "650 nm": 58}, "permittivity_at_633_nm": {"ε1": 1.9, "ε2": 28}, "interband_ε2": {"0.5 eV": 58, "0.75 eV": 67, "1 eV": 59, "1.25 eV": 36, "1.5 eV": 30, "2 eV": 28, "3 eV": 24, "5 eV": 17}, "colour_CIELAB": {"L*": 81, "a*": -1, "b*": 0, "C*": 1}, "sunlight_absorbed_by_an_opaque_piece_percent": 35, "daylight_through_a_10_nm_film_percent": 14, "width_of_hyperbolic_range_eV": 0.0, "absorption_of_a_small_sphere_in_water_um2_per_um3": {"400 to 700 nm": 9.7, "700 to 1350 nm": 3.9}, "mean_interband_ε2_from_800_to_2500_nm": 50}, "ground_state": {"method": "r²SCAN", "program": "dft", "energy_above_hull_meV_per_atom": 114, "magnetic_order": "antiferromagnetic"}, "notes_on_the_results": {"notes": ["The free electrons' plasma energy is 5.83 eV (6.4 across c and 4.5 along c). The plasmon is given for light polarised across c, where the crystal conducts best. That polarisation's ε₁ first rises through zero at 1.59 eV, but with an ε₂ of 29 that is too damped to count as a plasmon. The lowest zero that is sharp, or has little loss, is the plasmon at 11.46 eV.", "For light polarised across c, the ε₂ of the transitions between bands is already over 1 at 0.3 eV, the lowest energy that is looked at, so no onset is given. A clear window, in which it stays under 1 just above the plasmon, is looked for only where the plasmon lies under 5 eV.", "At 633 nm, by axis, ε is 3.5 + 29i across c and −1.4 + 26i along c.", "The absorption of a small sphere of it in water has no strong, clear peak between 0.5 and 5 eV, but rises to 30 μm² per μm³ by 5 eV. The sphere's plasmon needs ε₁ near −3.5 and a small ε₂.", "From 1.60 eV to 2.10 eV, ε₁ is negative for one polarisation and positive for another, and that is the widest of several such stretches. But to count as hyperbolic it has to be larger in size than ε₂ in both, and no such range is 0.05 eV wide. Within that stretch it comes nearest at 1.89 eV, where ε is 2.5 + 29i across c and −2.2 + 27i along c."]}, "run_times": {"this_property": ["r²SCAN single point with independent-particle optics (8 atoms, 676 k-points, 338-point k-mesh for the optics, 135 bands, k·p interpolation between the k-points, spin-polarised): 4.5 min on 4 vCPUs (AMD EPYC)."]}}